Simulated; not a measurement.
{"formula": "Hf2SnC", "space_group": "P6_3/mmc", "property": "relaxed structure and formation energy", "method": {"name": "r²SCAN", "program": "dft", "known_error": "On alloys and other crystals with few anions or none in our tests, it missed measured formation enthalpies by 0.05 eV per atom and volumes by 1.5% on average. Its competing phases and elements may have used any of our builds. Put on one zero, their energies agreed within 0.13 meV per atom in nine of ten, but about one magnetic run in fifty ended in another state."}, "notes": ["A learned potential took the relaxation's first steps, and DFT finished it. No distortion of lower symmetry was looked for, except any that an order of spins or orbitals brings, so the crystal may be unstable against one.", "The values with spin–orbit coupling rest on a further run, with no atom moved. All the others leave it out.", "The hull is built from a list of measured and predicted phases of these elements, in the same method. Most of those were relaxed by a learned potential and then loosely by DFT, which in a few left the potential's cell as it was.", "In our tests the cohesive energies of 22 transition metals missed by 0.4 eV per atom on average, and a compound carries its elements' errors in proportion.", "The states at the Fermi level are averaged over about 0.1 eV.", "Our list of phases has no other structure of this formula, so none was compared.", "r²SCAN puts grey tin, the reference for Sn, about 0.1 eV per atom too far below white tin, the metal (against the real difference in Mehl et al., arXiv:2010.07168). So a metal's formation energy can be about 0.1 eV too high for each Sn atom, as our fit to measured intermetallics also finds, with a wide scatter. That changes its energy above the hull only where elemental Sn is a competing phase."], "structure": {"cell": {"a": 3.329, "c": 14.432}, "sites": [["Hf", "4f", "1/3", "2/3", 0.585], ["Sn", "2c", "1/3", "2/3", 0.25], ["C", "2a", 0, 0, 0]], "relaxed_in": "r²SCAN", "before_relaxation": {"source": "a calculated one from the Materials Project", "space_group": "P6_3/mmc", "cell": {"a": 3.327, "c": 14.416}, "sites": [["Hf", "4f", "1/3", "2/3", 0.5844], ["Sn", "2c", "1/3", "2/3", 0.25], ["C", "2a", 0, 0, 0]]}}, "values": {"formation_energy_eV_per_atom": -0.833, "energy_above_hull_meV_per_atom": 0, "cohesive_energy_eV_per_atom": 6.73, "band_gap_eV": 0.0, "states_at_fermi_level_per_eV_per_atom": 0.37, "unenhanced_sommerfeld_coefficient_mJ_per_K2_per_mol_of_atoms": 0.88, "density_g_per_cm3": 11.69, "volume_Å3_per_atom": 17.32, "magnetic_order": "none", "formation_energy_with_spin_orbit_eV_per_atom": -0.834, "band_gap_with_spin_orbit_eV": 0.0, "states_at_fermi_level_with_spin_orbit_per_eV_per_atom": 0.38, "dimensions_of_bonding": 3, "is_polar": false, "nearest_neighbours_Å": {"Hf–C": 2.28, "Hf–Sn": 3.06}, "neighbours": {"Hf": "3 C at 2.28 Å, 3 Sn at 3.06 Å and 9 Hf (3 at 3.12 and 6 at 3.33 Å)", "Sn": "6 Hf at 3.06 Å and 6 Sn at 3.33 Å [anticuboctahedron]", "C": "6 Hf at 2.28 Å [CHf₆ octahedron, angles 86 to 94°]"}, "lowest_mixture_of_other_formulas": [{"formula": "Hf3SnC2", "space_group": "P6_3/mmc", "share_of_atoms": 0.75, "formation_energy_eV_per_atom": -0.948, "structure_is_by_analogy": true}, {"formula": "Hf5Sn4", "space_group": "P6_3/mcm", "share_of_atoms": 0.188, "formation_energy_eV_per_atom": -0.436, "structure_is_from": "the Materials Project"}, {"formula": "HfSn2", "space_group": "P6_222", "share_of_atoms": 0.062, "formation_energy_eV_per_atom": -0.264, "structure_is_from": "the Materials Project"}], "energy_above_that_mixture_meV_per_atom": -24}, "measured": ["The measured bulk modulus is 169 GPa, at room temperature, by x-ray diffraction under pressure, on a powder (Manoun et al., Solid State Communications, 2009).", "The measured isotropic Young's modulus is 237 GPa, on a dense polycrystal of 92–94% purity (El-Raghy et al., Journal of the European Ceramic Society, 2000).", "The measured hardness is 3.8 GPa, a Vickers hardness (quoted by Hadi et al., RSC Advances, 2020).", "Measured: density 11.8 g/cm³.", "Measured: density 11.8 g/cm³ (theoretical density from lattice parameters)."], "notes_on_the_results": {"notes": ["Through its 3 C, Hf shares edges with 3 Hf, and corners with 9 Hf (Hf–C–Hf 94 to 180°). That count leaves out Sn.", "The formation energy is relative to hcp Hf, grey Sn and graphite.", "The relaxed crystal is itself among the listed phases, one from the Materials Project, and the Materials Project or the COD lists a sample in its space group.", "No lower state came from starting with parallel spins."]}, "run_times": {"relaxation_and_ground_state": ["r²SCAN single point, 5 runs (8 atoms): from 5 s (363 k-points, light settings) to 9 s (900 k-points) on 4 vCPUs (AMD EPYC), summing to 34 s.", "r²SCAN relaxation (8 atoms, 363 k-points, 5 steps): 8 s on 4 vCPUs (AMD EPYC).", "r²SCAN relaxation (8 atoms, 900 k-points, 5 steps): 7 s on 16 vCPUs (AMD EPYC).", "r²SCAN single point with band energies (8 atoms, 432 k-points, bands at 150 k-points): 12 s on 4 vCPUs (AMD EPYC).", "r²SCAN single point with density of states (8 atoms, 162 k-points, 1,296-point k-mesh for the density of states): 8 s on 4 vCPUs (AMD EPYC).", "r²SCAN+SOC single point with density of states (8 atoms, 162 k-points, 1,296-point k-mesh for the density of states): 17 s on 16 vCPUs (AMD EPYC).", "Together these used 11 vCPU-minutes."]}}